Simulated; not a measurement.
{"formula": "Y2WCrSi2C", "space_group": "Cm", "property": "Bader charges", "method": {"name": "r²SCAN, with Bader's analysis of the density", "program": "our DFT code", "known_error": "In our tests on over 100 crystals, our DFT code's and VASP's mean charges of an element differed by 0.01 e in the median, and by about 0.3 e at most, in perchlorates, where our DFT code's match a calculation with all the electrons."}, "notes": ["A Bader charge is not an oxidation state: in a salt it's usually smaller, and in an alloy it also counts how the atoms share the space.", "Our own script averages the atoms' charges, and gives any maximum of the density on a bond between two like atoms of a non-metal or metalloid to those atoms.", "Electrons between the atoms, as in an electride, count as an atom's unless the density has a maximum there.", "The values leave out spin–orbit coupling.", "The remaining notes are on the crystal's structure and ground state.", "r²SCAN puts the magnetic metals Cr, Fe and Co too low in energy beside many of their compounds, so one that has been made can seem unstable, most of all where that element is among its competing phases.", "r²SCAN can give a metal moments that are too large, or that the real one lacks, and can choose the wrong order."], "structure": {"cell": {"a": 10.81, "b": 3.798, "c": 7.055, "beta": 125.54}, "sites": [["Y", "2a", 0, 0, 0], ["Y", "2a", 0.147, 0, 0.589], ["W", "2a", 0.3669, 0, 0.2154], ["Cr", "2a", 0.7793, 0, 0.373], ["Si", "2a", 0.4322, 0, 0.6212], ["Si", "2a", 0.7043, 0, 0.9614], ["C", "2a", 0.579, 0, 0.2975]], "relaxed_in": "r²SCAN", "starting_structure": "a calculated one from the Open Quantum Materials Database"}, "values": {"mean_charges_e": {"Y": 1.7, "W": 0.15, "Cr": 0.54, "Si": -1.15, "C": -1.8}, "mean_basin_volumes_Å3": {"Y": 14.8, "W": 18.7, "Cr": 12.2, "Si": 21.4, "C": 14.6}}, "ground_state": {"method": "r²SCAN", "program": "our DFT code", "energy_above_hull_meV_per_atom": 25, "magnetic_order": "ferromagnetic"}, "run_times": {"this_property": ["Our DFT code, r²SCAN single point with Bader charges (7 atoms, 900 k-points, spin-polarised): 63 s on 16 vCPUs (AMD EPYC)."]}}